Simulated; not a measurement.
{"series": "B (between the sites) paired with another guest in Ru", "what_changes": "the other guest", "about": "These values are gathered from the members' own records, and the series may have further members that aren't given here. A pair of members is compared in the methods that have both. The methods disagree on it if two put it in opposite orders, each by more than any stated margin, and it's otherwise too close to tell if one is within that margin. Signs are counted likewise. A percentage is null where the mean size is within the margin. Agreement between methods doesn't show that they're right.", "quantities": [{"quantity": "the greatest binding energy among the forms calculated, positive where the two attract, in eV", "methods_and_checks": ["Plane-wave PAW DFT in VASP 6.6.1, at 0 K and with no zero-point energy, in one periodic supercell of the ideal crystal. The learned potential PET-MAD proposed starts, and r²SCAN relaxed them. PBEsol and RPBE are single points on those structures, scaled to each one's own volume, and might themselves prefer others. All three share r²SCAN's corrections for a denser k-mesh and for elastic images. Against five measured pairs of substitutional metals in Cu and Ag, r²SCAN's mean error is 0.03 eV (29%), and it missed our mark on their differences, so close members may be out of order. It binds six measured pairs with interstitial guests in Nb and Ta 8 to 80% too weakly, which met our mark for two interstitials, and missed it for an interstitial with a substitutional guest. Compounds haven't been checked. In three tests in Al and Cu, a larger cell moved r²SCAN's values by 0.001 to 0.08 eV (2 to 60%)."], "members": [{"member": "Al (in place of Ru)", "note": "r²SCAN's are 3.31 Å apart. Its own record lists doubts.", "r²SCAN": 0.137, "PBEsol": 0.131, "RPBE": 0.12}, {"member": "C (between the sites)", "note": "r²SCAN's are 4.28 Å apart. Its own record lists doubts.", "r²SCAN": 0.042, "PBEsol": 0.038, "RPBE": 0.05}, {"member": "Cu (in place of Ru)", "note": "r²SCAN's are 1.94 Å apart.", "r²SCAN": 0.237, "PBEsol": 0.246, "RPBE": 0.177}, {"member": "H (between the sites)", "note": "r²SCAN's are 4.26 Å apart.", "r²SCAN": 0.021, "PBEsol": 0.02, "RPBE": 0.021}, {"member": "N (between the sites)", "note": "r²SCAN's are 4.30 Å apart. Its own record lists doubts.", "r²SCAN": 0.029, "PBEsol": 0.024, "RPBE": 0.039}, {"member": "O (between the sites)", "note": "r²SCAN's are 4.14 Å apart. Its own record lists doubts.", "r²SCAN": 0.048, "PBEsol": 0.048, "RPBE": 0.051}, {"member": "Ti (in place of Ru)", "note": "r²SCAN's are 2.12 Å apart.", "r²SCAN": 0.162, "PBEsol": 0.173, "RPBE": 0.133}], "agreement": {"margin": 0.02, "all methods": {"on_each_member's_sign": {"agree": 6, "disagree": 0, "too_close_to_tell": 1}, "on_each_pair's_order": {"agree": 15, "disagree": 0, "too_close_to_tell": 6}}, "PBEsol against r²SCAN": {"on_each_member's_sign": {"agree": 6, "disagree": 0, "too_close_to_tell": 1}, "on_each_pair's_order": {"agree": 16, "disagree": 0, "too_close_to_tell": 5}, "mean_difference": 0.000571, "mean_absolute_difference_as_percent_of_the_mean_size": 5.3, "mean_absolute_difference_in_changes_between_members_as_percent_of_their_mean_size": 8.2}, "RPBE against r²SCAN": {"on_each_member's_sign": {"agree": 7, "disagree": 0}, "on_each_pair's_order": {"agree": 16, "disagree": 0, "too_close_to_tell": 5}, "mean_difference": -0.0121, "mean_absolute_difference_as_percent_of_the_mean_size": 18.8, "mean_absolute_difference_in_changes_between_members_as_percent_of_their_mean_size": 30.1}}}, {"quantity": "the binding energy of the closest form calculated (r²SCAN's lowest of any within 0.15 Å of the least distance), positive where the two attract, in eV", "methods_and_checks": ["Plane-wave PAW DFT in VASP 6.6.1, at 0 K and with no zero-point energy, in one periodic supercell of the ideal crystal. The learned potential PET-MAD proposed starts, and r²SCAN relaxed them. PBEsol and RPBE are single points on those structures, scaled to each one's own volume, and might themselves prefer others. All three share r²SCAN's corrections for a denser k-mesh and for elastic images. Against five measured pairs of substitutional metals in Cu and Ag, r²SCAN's mean error is 0.03 eV (29%), and it missed our mark on their differences, so close members may be out of order. It binds six measured pairs with interstitial guests in Nb and Ta 8 to 80% too weakly, which met our mark for two interstitials, and missed it for an interstitial with a substitutional guest. Compounds haven't been checked. In three tests in Al and Cu, a larger cell moved r²SCAN's values by 0.001 to 0.08 eV (2 to 60%)."], "members": [{"member": "Al (in place of Ru)", "note": "r²SCAN's are 2.10 Å apart. Its own record lists doubts.", "r²SCAN": -0.046, "PBEsol": -0.047, "RPBE": -0.073}, {"member": "C (between the sites)", "note": "r²SCAN's are 1.78 Å apart. Its own record lists doubts.", "r²SCAN": -0.232, "PBEsol": -0.151, "RPBE": -0.209}, {"member": "Cu (in place of Ru)", "note": "r²SCAN's are 1.94 Å apart.", "r²SCAN": 0.237, "PBEsol": 0.246, "RPBE": 0.177}, {"member": "H (between the sites)", "note": "r²SCAN's are 2.33 Å apart.", "r²SCAN": -0.083, "PBEsol": -0.074, "RPBE": -0.073}, {"member": "N (between the sites)", "note": "r²SCAN's are 2.49 Å apart. Its own record lists doubts.", "r²SCAN": -0.31, "PBEsol": -0.299, "RPBE": -0.281}, {"member": "O (between the sites)", "note": "r²SCAN's are 1.55 Å apart. Its own record lists doubts.", "r²SCAN": -1.228, "PBEsol": -1.154, "RPBE": -1.17}, {"member": "Ti (in place of Ru)", "note": "r²SCAN's are 2.12 Å apart.", "r²SCAN": 0.162, "PBEsol": 0.173, "RPBE": 0.133}], "agreement": {"margin": 0.02, "all methods": {"on_each_member's_sign": {"agree": 7, "disagree": 0}, "on_each_pair's_order": {"agree": 20, "disagree": 0, "too_close_to_tell": 1}}, "PBEsol against r²SCAN": {"on_each_member's_sign": {"agree": 7, "disagree": 0}, "on_each_pair's_order": {"agree": 21, "disagree": 0}, "mean_difference": 0.0277, "mean_absolute_difference_as_percent_of_the_mean_size": 8.5, "mean_absolute_difference_in_changes_between_members_as_percent_of_their_mean_size": 6.8}, "RPBE against r²SCAN": {"on_each_member's_sign": {"agree": 7, "disagree": 0}, "on_each_pair's_order": {"agree": 20, "disagree": 0, "too_close_to_tell": 1}, "mean_difference": 0.000571, "mean_absolute_difference_as_percent_of_the_mean_size": 10.3, "mean_absolute_difference_in_changes_between_members_as_percent_of_their_mean_size": 9.4}}}]}